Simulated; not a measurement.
{"material": "A free film of tetragonal (P4₂/nmc) Hf0.5Zr0.5O2 with (001) faces, 2 layers of cations thick, at its crystal's own lattice, with 2 × (O replaced by 2 F) on each face of the cell", "series": ["A free film of tetragonal (P4₂/nmc) Hf0.5Zr0.5O2 with (001) faces, 2 layers of cations thick, at its crystal's own lattice, with both faces ended alike. What changes is the ending.", "A free film of tetragonal (P4₂/nmc) Hf0.5Zr0.5O2 with (001) faces, at its crystal's own lattice, with 2 × (O replaced by 2 F) on each face of the cell. What changes is the thickness.", "A free film of a compound in the phase tetragonal (P4₂/nmc) with (001) faces, 2 layers of cations thick, at its crystal's own lattice, with 2 × (O replaced by 2 F) on each face of the cell. What changes is the compound.", "A free film of Hf0.5Zr0.5O2 with faces that come from the fluorite cube's {100}, 2 layers of cations thick, at its crystal's own lattice, with 2 × (O replaced by 2 F) on each face of the cell. What changes is the phase and its face."], "method": "Plane-wave PAW DFT in VASP 6.6.1, with static nuclei and a 600 eV cutoff, on a neutral periodic film of Zr2Hf2F8O4 with 14 Å of vacuum and a dipole correction. It was cut from the crystal's r²SCAN+rVV10 structure (indexed on a cell of 3.580, 3.580 and 5.181 Å at 90.0°, 90.0° and 90.0°), with a face of 5.063 × 5.063 Å at 90.0°. Hf and Zr fill alternate planes, which cross the film. Energies are on a 2×2 k-mesh that is shifted off Γ. Levels are on a 2×2 one with Γ, which can miss a band's edge, and so are HSE06's energies, as differences from r²SCAN+rVV10's. One-shot HSE06 is HSE06's energy and levels on r²SCAN+rVV10's orbitals, without self-consistency. There is no vibrational energy, substrate or electrode. The learned potential PET-MAD, with an electrostatic term of ours, relaxed 519 arrangements of a face on 1 cut of the crystal, with the inside held, and then 34 whole films. With its steps, r²SCAN+rVV10 relaxed 2 structures, and this is the lowest. The others ended +0.13 eV from it. One that only DFT keeps may have little or no barrier against leaving its phase. No larger cell was searched, and no other phase unless the film fell into it. Every atom was free, with no symmetry. The other functionals' values are single points on that structure and on its crystal's. By our own marks, a film keeps its phase if at most a twentieth of its middle layers' bonds break, as few are new, and as vectors they lie within 0.3 Å of the crystal's on average, and keep 40% of the differences between their lengths. A bond that moves by over 1.2 Å counts as broken.", "known_errors": ["We have no measured energy for this sort of ending.", "The crystals' ionisation energies in HSE06, one-shot or self-consistent, against 9 from photoemission on oxides and GaN: 7% off on average (our mark is 10%), and 3 are too large in size; the changes between them are 71% off (mark 50%), and 24 of 27 go the right way. This missed our marks.", "A search with twice the effort, from another seed, found a lower form, by over 0.02 J/m², in 3 of 34 films with an ending or moved ions that keep their phase. The largest gain was 0.09 J/m², or 8% of their mean surface energy.", "The records give the forms so found, but a film with no such start may have missed as much.", "In PBEsol, Quantum ESPRESSO's energies for each area differ from VASP's by 1.1% on average, in 82 of our bare films.", "On average over the 306 of our bare Hf0.5Zr0.5O2 films that had both, one-shot HSE06 differs from self-consistent HSE06 by 0.2% in the energy for each area, +0.05 eV (+0.6%) in the ionisation energy and +0.13 eV (+2.4%) in the gap."], "doubts": ["Some of these results are doubtful; see the notes after them."], "thickness_at_the_crystal's_density_nm": 0.52, "r²SCAN+rVV10_phase": "Of the 16 bonds that its middle has as cut, it has broken 4, and it has made 0 new. As vectors they lie 0.76 Å from the crystal's, and have 8% of the differences between their lengths. The coordination there is 6.9. So it has left its phase, as it was cut.", "energies": {"about": "The film's energy over that of its crystal and the gases, for the area of its two faces, so it's their mean. The cell takes up 8 HF and gives off 4 H2O, as free molecules at 0 K.", "excess_energy_J_per_m2": {"r²SCAN+rVV10": -1.398, "r²SCAN": -1.521, "PBEsol": -1.265, "LDA": -1.454, "one-shot HSE06": -1.355, "HSE06": -1.357}, "the_compound's_usual_phase": "monoclinic (P2₁/c)", "the_film's_energy_over_that_phase's_crystal_and_the_gases_meV_per_cation": {"r²SCAN+rVV10": -1023.7, "r²SCAN": -1103.0, "PBEsol": -905.0, "LDA": -1078.7, "one-shot HSE06": -958.6, "HSE06": -961.2}, "its_own_crystal's_part_of_that_meV_per_cation": {"r²SCAN+rVV10": 94.5, "r²SCAN": 113.7, "PBEsol": 106.7, "LDA": 84.5, "one-shot HSE06": 125.5, "HSE06": 124.3}, "coverage": "7.80 × (O replaced by 2 F) per nm²", "energy_of_the_change_from_the_bare_film_eV": {"for": "each (O replaced by 2 F)", "r²SCAN+rVV10": -2.37, "r²SCAN": -2.271, "PBEsol": -2.035, "LDA": -2.417, "one-shot HSE06": -2.028, "HSE06": -2.03, "methods_agree_on_the_sign": "yes"}}, "r²SCAN+rVV10_stress": {"about": "The film's stress beyond its crystal's, as the mean of its two faces. It's positive where a face would shrink, and x is along the cell's first axis.", "excess_stress_N_per_m": {"xx": 0.44, "yy": -2.41, "xy": 0.11}}, "levels_eV": {"the_top's_vacuum_over_the_bottom's": {"r²SCAN+rVV10": 0.0, "r²SCAN": 0.0, "PBEsol": 0.0, "LDA": 0.0, "HSE06": 0.0}, "about_the_edges": "Against the vacuum beside each face. The film's own edges are its last filled and first empty levels, wherever in the film they lie.", "the_film's_own_edges": {"r²SCAN+rVV10": {"top": {"ionisation_energy": 8.06, "electron_affinity": 3.22}, "bottom": {"ionisation_energy": 8.06, "electron_affinity": 3.22}, "gap": 4.84}, "one-shot HSE06": {"top": {"ionisation_energy": 8.85, "electron_affinity": 2.7}, "bottom": {"ionisation_energy": 8.85, "electron_affinity": 2.69}, "gap": 6.15}, "HSE06": {"top": {"ionisation_energy": 8.9, "electron_affinity": 2.83}, "bottom": {"ionisation_energy": 8.9, "electron_affinity": 2.83}, "gap": 6.07}}}, "r²SCAN+rVV10_structure": {"about": "Coordinations are Hoppe's effective ones, with their weighted bond lengths. An anion's charge is Bader's, with its hydrogens'. A face's anions are those down to 1.2 Å under its outer layer of cations.", "space_group_within_0.05_A": "Pc", "its_cut_leaves_two_like_faces": true, "the_crystal": {"coordination": 6.7, "bond_A": 2.15, "bader_charge_e": 2.68, "anions": ["8 O on 4 cations at 2.22 Å, -1.34 e"]}, "layers_of_cations_from_the_top": {"coordination": [6.9, 6.9], "bond_A": [2.095, 2.095], "bader_charge_e": [2.78, 2.78]}, "spacings_between_them_A": [2.702], "their_changes_from_the_crystal's_percent": [4.3], "each_face's_anions_and_any_foreign_ones_inside": {"top": ["4 F on 2 cations at 2.10 Å, -0.74 e", "2 O on 3 cations at 2.09 Å, -1.31 e"], "bottom": ["4 F on 2 cations at 2.10 Å, -0.74 e", "2 O on 3 cations at 2.09 Å, -1.31 e"]}, "cell_A": [[5.063, 0.0, 0.0], [0.0, 5.063, 0.0], [0.0, 0.0, 19.0]], "fractional_positions": {"F": "0.6799 0.1844 0.6324; 0.1766 0.3136 0.6320; 0.7767 0.7054 0.6178; 0.2723 0.7983 0.6174; 0.2722 0.2982 0.3826; 0.7767 0.2053 0.3822; 0.1765 0.8136 0.3680; 0.6798 0.6843 0.3676", "Hf": "0.9760 0.0255 0.5714; 0.9760 0.5254 0.4286", "Zr": "0.4776 0.4763 0.5708; 0.4775 0.9763 0.4292", "O": "0.3121 0.1465 0.5150; 0.8137 0.3465 0.5143; 0.8137 0.8465 0.4857; 0.3121 0.6465 0.4850"}}, "notes_on_the_results": {"doubts": ["This film has left the phase that it was cut from, so its values are those of what it became, and its energy for each area isn't that phase's surface energy. ", "The bare film keeps this phase only while its symmetry is held, and the ending's energy counts from that held film."]}, "run_times": ["a crystal's r²SCAN+rVV10 relaxation in VASP, with steps from PET-MAD, 6 runs (12 to 24 atoms): 246 to 776 s each on 16 vCPUs (AMD EPYC, Intel Xeon).", "a search of the faces with the learned potential PET-MAD, 5 runs (12 to 16 atoms): 52 to 249 s each on 16 vCPUs (AMD EPYC, Intel Xeon).", "a film's r²SCAN+rVV10 relaxation in VASP, with steps from PET-MAD, 6 runs (12 to 16 atoms): 144 to 495 s each on 8 vCPUs (AMD EPYC, Intel Xeon).", "relaxations with the learned potential PET-MAD (16 atoms): 27 s on 8 vCPUs (AMD EPYC).", "a film's single points in VASP, in r²SCAN+rVV10, r²SCAN, PBEsol and the LDA, with Bader's charges by critic2, 2 runs (12 to 16 atoms): 194 to 243 s each on 8 vCPUs (AMD EPYC, Intel Xeon).", "a film's one-shot HSE06 single point in VASP, after one in r²SCAN+rVV10, 2 runs (12 to 16 atoms): 88 to 115 s each on 16 vCPUs (AMD EPYC).", "a film's HSE06 single point in VASP, after one in r²SCAN+rVV10, 2 runs (12 to 16 atoms): 270 to 425 s each on 16 vCPUs (AMD EPYC).", "a crystal's single points in VASP, in r²SCAN+rVV10, r²SCAN, PBEsol and the LDA, with Bader's charges by critic2 (12 atoms): 248 s on 8 vCPUs (AMD EPYC).", "a crystal's one-shot HSE06 single point in VASP, after one in r²SCAN+rVV10, 3 runs (12 atoms): 81 to 210 s each on 8 vCPUs (AMD EPYC, Intel Xeon).", "a crystal's HSE06 single point in VASP, after one in r²SCAN+rVV10 (12 atoms): 675 s on 16 vCPUs (Intel Xeon).", "a crystal's single points in VASP, in r²SCAN+rVV10, r²SCAN, PBEsol and the LDA, with Bader's charges by critic2, 2 runs (12 atoms): 173 to 322 s each on 16 vCPUs (AMD EPYC).", "a crystal's HSE06 single point in VASP, after one in r²SCAN+rVV10, 2 runs (12 atoms): 929 to 1,225 s each on 32 vCPUs (AMD EPYC).", "a molecule's r²SCAN+rVV10 relaxation in VASP, and its single points in the other functionals, 2 runs (2 to 3 atoms): 457 to 496 s each on 16 vCPUs (AMD EPYC)."]}